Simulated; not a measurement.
{"formula": "CoMoPoO6", "space_group": "P2_12_12", "property": "altermagnetism and spin splitting", "method": {"name": "r²SCAN+U+rVV10 (U = 2.3 eV on Co and 2.7 eV on Mo)", "program": "dft", "known_error": "Its classing of a given order agreed with a second analysis for all 137 antiferromagnets in our tests, and r²SCAN overstated the largest splitting by 40% in the one metal that we set against photoemission (Yang et al., arXiv:2405.12575)."}, "notes": ["These values belong to the calculated collinear order, which may well not be the real one, and another order would have others.", "In the calculated order, spins are opposed in all of the Co–Co pairs at 3.70 Å and in none at 5.11 Å. The real crystal's pattern can be another.", "The remaining notes are on the crystal's structure and ground state.", "Nearly all the compounds of Po from which the hull is built are copies of like elements' compounds, so a missing competing phase is likelier than usual.", "In our tests on oxides, the gap in r²SCAN with a U missed measured ones by 0.5 eV on average, and was about as often too wide as too narrow.", "r²SCAN+U+rVV10 can choose the wrong magnetic order, or give one to a crystal that really has none."], "caution": "Some of these results are doubtful; see the notes after them.", "structure": {"cell": {"a": 5.109, "b": 5.3, "c": 8.596}, "sites": [["Co", "2a", 0, 0, 0.0213], ["Mo", "2b", 0, 0.5, 0.6935], ["Po", "2b", 0, 0.5, 0.2665], ["O", "4c", 0.1539, 0.7076, 0.5677], ["O", "4c", 0.2303, 0.3099, 0.1136], ["O", "4c", 0.246, 0.8213, 0.2042]], "relaxed_in": "r²SCAN+U+rVV10 (U = 2.3 eV on Co and 2.7 eV on Mo)", "starting_structure": "a guess, made by putting other elements into another crystal's structure, with its cell estimated from like compounds, by learned potentials and a fit to DFT's volumes"}, "values": {"is_altermagnet": true, "largest_spin_moment_within_a_sphere_μB": 2.61, "wave_type": "d", "mean_splitting_in_the_top_1_eV_of_filled_states_eV": 0.032, "mean_splitting_in_the_bottom_1_eV_of_empty_states_eV": 0.014, "largest_splitting_in_those_filled_states_eV": 0.206, "is_clearly_below_other_sorts_of_order": false, "best_other_order_less_best_altermagnet_meV_per_magnetic_atom": 0.0}, "ground_state": {"method": "r²SCAN+U+rVV10", "program": "dft", "energy_above_hull_meV_per_atom": 32, "magnetic_order": "antiferromagnetic"}, "notes_on_the_results": {"notes": ["It is an altermagnet, of d-wave type. No translation or inversion takes one spin's atoms to the other's, but a twofold screw rotation does. So the two spins' bands are split, with a sign that changes across two surfaces through Γ. Of the orders that were searched, the best that isn't an altermagnet lies within 0.5 meV per Co of it, which is too close to rank. That compares the best order of each sort on the structure and k-points of the search's rougher runs, and so leaves out what each gains by relaxing. The two oppose about the same shares of the near pairs of spins, so a list of orders by those shares may show them as one. An order that alternates from cell to cell is no altermagnet. For each of the 7 distinct ways to double the cell, the one that is most like this order was also run, with no atom moved from this order's own relaxed structure. The lowest of those, which alternates across the (001) planes, lies within 0.5 meV per Co of it, which is too close to rank. The energy that is given for the best other order counts the lowest of the doubled cells too.", "The splittings leave out spin–orbit coupling, and are between each band and the same band of the other spin at its k-point. A mean splitting is over a mesh of 1,009 k-points that is skewed to keep off the planes where symmetry allows no splitting. The largest splitting found in the top 1 eV of the filled states is 0.21 eV, between −1.10 and −0.90 eV from the valence top, at a point near k = (0.31, 0.3, 0.02). Bands are paired in order of energy, which understates a splitting where they cross. Here k is in the reciprocal axes of the conventional cell."]}, "run_times": {"this_property": ["r²SCAN+U+rVV10 single point with band energies, 2 runs (18 atoms, 150 k-points, bands at 252 k-points, spin-polarised): 3.8 to 5.0 min each on 16 vCPUs (Intel Xeon).", "r²SCAN+U+rVV10 single point, 8 runs (spin-polarised): from 70 s (36 atoms, 64 k-points) to 3.5 min (36 atoms, 4×4×4 k-mesh) on 16 vCPUs (Intel Xeon), summing to 20 min.", "Together these used 7.6 vCPU-hours."]}}